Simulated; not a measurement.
{"formula": "Ca2RuGaN", "space_group": "P4/mmm", "property": "relaxed structure and formation energy", "method": {"name": "r²SCAN", "program": "dft", "known_error": "On compounds other than oxides and halides in our tests, it missed measured formation enthalpies by 0.06 eV per atom and volumes by 1.6% on average. Its competing phases and elements may have used any of our builds. Put on one zero, their energies agreed within 0.13 meV per atom in nine of ten, but about one magnetic run in fifty ended in another state."}, "notes": ["A learned potential took the relaxation's first steps, and DFT finished it. No distortion of lower symmetry was looked for, except any that an order of spins or orbitals brings, so the crystal may be unstable against one.", "The hull is built from a list of measured and predicted phases of these elements, in the same method. Most of those were relaxed by a learned potential and then loosely by DFT, which in a few left the potential's cell as it was.", "In our tests the cohesive energies of 22 transition metals missed by 0.4 eV per atom on average, and a compound carries its elements' errors in proportion.", "The states at the Fermi level are averaged over about 0.1 eV.", "The formation energy is relative to fcc Ca, hcp Ru, α-Ga and N₂ molecules.", "Our list of phases has no other structure of this formula, so none was compared."], "values": {"formation_energy_eV_per_atom": -0.574, "energy_above_hull_meV_per_atom": 105, "cohesive_energy_eV_per_atom": 4.19, "band_gap_eV": 0.0, "states_at_fermi_level_per_eV_per_atom": 0.27, "unenhanced_sommerfeld_coefficient_mJ_per_K2_per_mol_of_atoms": 0.63, "density_g_per_cm3": 4.72, "volume_Å3_per_atom": 18.63, "magnetic_order": "none", "dimensions_of_bonding": 3, "is_polar": false, "nearest_neighbours_Å": {"Ru–N": 1.9, "Ca–N": 2.48, "Ca–Ga": 3.12}, "neighbours": {"Ca": "2 N at 2.48 Å (180° apart), 4 Ru at 3.12 Å and 4 Ga at 3.12 Å", "Ru": "2 N at 1.90 Å (180° apart), 8 Ca at 3.12 Å and 4 Ga at 3.50 Å", "Ga": "8 Ca at 3.12 Å and 4 Ru at 3.50 Å", "N": "2 Ru at 1.90 Å (180° apart) and 4 Ca at 2.48 Å [NRu₂Ca₄ octahedron]"}, "shortest_distances_of_other_pairs_Å": {"Ca–Ca": 3.5, "Ru–Ru": 3.8, "Ga–Ga": 3.8}, "lowest_mixture_of_other_formulas": [{"formula": "Ca2N", "space_group": "R-3m", "share_of_atoms": 0.442, "formation_energy_eV_per_atom": -0.897, "structure_is_from": "the Materials Project"}, {"formula": "Ca2Ru5Ga9", "space_group": "I4/mmm", "share_of_atoms": 0.337, "formation_energy_eV_per_atom": -0.472, "structure_is_by_analogy": true}, {"formula": "Ca6GaN5", "space_group": "P6_3/mcm", "share_of_atoms": 0.126, "formation_energy_eV_per_atom": -0.975, "structure_is_from": "the Materials Project"}, {"formula": "Ru", "share_of_atoms": 0.095}], "energy_above_that_mixture_meV_per_atom": 105}, "structure": {"cell": {"a": 4.951, "c": 3.799}, "sites": [["Ca", "2e", 0, 0.5, 0.5], ["Ru", "1a", 0, 0, 0], ["Ga", "1c", 0.5, 0.5, 0], ["N", "1b", 0, 0, 0.5]], "relaxed_in": "r²SCAN", "before_relaxation": {"source": "a calculated one from the Alexandria database", "space_group": "P4/mmm", "cell": {"a": 4.983, "c": 3.834}, "sites": [["Ca", "2e", 0, 0.5, 0.5], ["Ru", "1a", 0, 0, 0], ["Ga", "1c", 0.5, 0.5, 0], ["N", "1b", 0, 0, 0.5]]}}, "notes_on_the_results": {"notes": ["No lower state came from starting with parallel or opposed spins."]}, "run_times": {"relaxation_and_ground_state": ["The learned potential PET-MAD, first guess at the structure, which DFT may not use (5 atoms): 12 s on 4 vCPUs (AMD EPYC).", "r²SCAN single point, 12 runs: from 4 s (5 atoms, 360 k-points, light settings) to 15 s (10 atoms, 192 k-points, spin-polarised, light settings) on 4 vCPUs (AMD EPYC), summing to 1.8 min.", "r²SCAN relaxation (5 atoms, 384 k-points, 5 steps): 12 s on 4 vCPUs (AMD EPYC).", "r²SCAN single point with band energies (5 atoms, 448 k-points, bands at 228 k-points): 10 s on 4 vCPUs (AMD EPYC).", "Together these used 9.4 vCPU-minutes."]}}